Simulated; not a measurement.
{"formula": "P2NHF4", "space_group": "P2_1/c", "property": "electric field gradients and quadrupole couplings", "method": {"name": "r²SCAN+rVV10", "program": "dft", "known_error": "In our tests on 74 crystals, 83 quadrupole couplings of various elements lay typically 10% from the measured ones, and within 25% four times in five, though small ones can be far off."}, "notes": ["The gradients are for atoms at rest. Vzz is the tensor's principal value of largest size. A coupling is the size of eQVzz/h, for the isotope's tabulated quadrupole moment Q (Stone, IAEA, INDC(NDS)-0833, 2021). A site's number counts its element's sites in the structure's order.", "Our tests had no ²H, and no ¹⁴N in a molecule. Where water or a CH₃, NH₃ or NH₄ group turns, a measured coupling is an average, and can be far smaller.", "The remaining notes are on the crystal's structure and ground state.", "In a crystal of molecules, the gap in r²SCAN+rVV10 was typically 35 to 45% narrower than by G₀W₀ in our tests."], "structure": {"cell": {"a": 8.262, "b": 4.557, "c": 13.632, "beta": 121.12}, "sites": [["P", "4e", 0.1944, 0.0822, 0.3483], ["P", "4e", 0.2117, 0.6643, 0.6572], ["N", "4e", 0.3075, 0.6186, 0.7993], ["H", "4e", 0.4336, 0.7161, 0.8556], ["F", "4e", 0.1821, 0.6479, 0.932], ["F", "4e", 0.2411, 0.4892, 0.1557], ["F", "4e", 0.3701, 0.2559, 0.448], ["F", "4e", 0.3915, 0.5823, 0.6483]], "relaxed_in": "r²SCAN+rVV10", "starting_structure": "a measured one from the Crystallography Open Database"}, "values": {"sites": {"P1": {"Vzz_1e21_V_per_m2": -17.4, "asymmetry": 0.25}, "P2": {"Vzz_1e21_V_per_m2": -17.6, "asymmetry": 0.23}, "N": {"Vzz_1e21_V_per_m2": -6.79, "asymmetry": 0.27, "Vzz_axis": "at 90° to the line to its nearest atom, an H", "isotope": "14N", "quadrupole_coupling_size_MHz": 3.35, "highest_NQR_line_MHz": 2.74}, "H": {"Vzz_1e21_V_per_m2": 3.41, "asymmetry": 0.12, "isotope": "2H", "quadrupole_coupling_size_MHz": 0.235, "highest_NQR_line_MHz": 0.184}, "F1": {"Vzz_1e21_V_per_m2": 16.5, "asymmetry": 0.08}, "F2": {"Vzz_1e21_V_per_m2": 16.8, "asymmetry": 0.12}, "F3": {"Vzz_1e21_V_per_m2": 16.8, "asymmetry": 0.1}, "F4": {"Vzz_1e21_V_per_m2": 16.8, "asymmetry": 0.1}}}, "ground_state": {"method": "r²SCAN+rVV10", "program": "dft", "energy_above_hull_meV_per_atom": 132, "magnetic_order": "none"}, "notes_on_the_results": {"notes": ["By Löwdin's projections, N's p orbital along the axis of Vzz holds 1.71 electrons, and the two across it 1.35 each on average. These counts move charge from anions to cations, so they compare only between sites with like neighbours, and to about 0.03 electron. In our tests such counts followed large changes of a gradient, but not always those of about 10%.", "The remaining notes are on the crystal's structure and ground state.", "Its volume ends 10% smaller than in the measured structure from which it began. The calculation leaves out thermal and zero-point expansion."]}, "run_times": {"this_property": ["r²SCAN+rVV10 single point with electric field gradients (32 atoms, 96 k-points): 21 s on 16 vCPUs (Intel Xeon).", "r²SCAN+rVV10 single point (32 atoms, 96 k-points): 11 s on 16 vCPUs (AMD EPYC).", "Together these used 8.5 vCPU-minutes."]}}